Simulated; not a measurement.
{"formula": "Bi2NiO6", "space_group": "P4_2/mnm", "property": "orbital make-up of the electronic states", "method": {"name": "r²SCAN+U (U = 2.4 eV on Ni), with Löwdin's projections of the states", "program": "our DFT code", "known_error": "In our tests on eleven compounds of Cr to Ni, VASP's U, which acts on other orbitals than our DFT code's, gave the d states 1 to 9 points more of the valence edge, in one made the lowest empty state another band's, and moved the d states' centre up by up to 0.4 eV and the anion's p down by up to 0.6 in the five where those were compared, while another choice of orbitals often changes a share by 10 to 60% of itself."}, "notes": ["Our DFT code projects the states on free atoms' orbitals, made orthogonal by Löwdin's method, and our own script averages over energy, so counts and shares are approximate.", "A shell's centre is the mean energy of the middle 80% of its filled states, over all its element's atoms, and its marks are the means around their 10% and 90% points. Its count includes its share of the bonds, so a formally empty shell has one too.", "What a shell has below the lowest energy that is counted, as in the 2s bands of N, O and F, is left out, so its count can be short.", "Energies are from the valence-band top, and states are counted down to −12 eV, or −17 for Bi 6s. A shell may have gaps between its marks, so its centre is a mean and needn't be a level. Weight in a distant band can pull a mark far out, and the centre too.", "The U lowers the filled states of the shell that it acts on and raises the empty ones, so these figures depend on its size.", "The shares of the highest filled and the lowest empty state are means over any states that are degenerate with them. Those within 0.3 eV can differ, since a flatter band nearby can outweigh that state.", "The rest of the states lies in shells that aren't named, such as most elements' outer s, or in no orbital, as between the atoms. Most metals' empty p shells aren't projected on, so their neighbours' counts and shares take in part of that weight.", "These states are calculated without spin–orbit coupling, which would split Bi 6p.", "The remaining notes are on the crystal's structure and ground state.", "The ground state's band edges weren't searched for again with spin–orbit coupling, so its gap with that may be too wide. The ground state's two gaps alone don't show whether spin–orbit coupling has inverted the bands.", "In our tests on oxides of divalent Mn or Ni, the gap in r²SCAN with a U was mostly too narrow, by up to 1.8 eV.", "r²SCAN+U can choose the wrong magnetic order, or give one to a crystal that really has none."], "caution": "The crystal's structure or ground state is in some doubt; see the notes after the results.", "structure": {"cell": {"a": 4.83, "c": 9.727}, "sites": [["Bi", "4e", 0, 0, 0.3329], ["Ni", "2a", 0, 0, 0], ["O", "4f", 0.3012, 0.3012, 0], ["O", "8j", 0.309, 0.309, 0.3366]], "relaxed_in": "r²SCAN+U (U = 2.4 eV on Ni)", "starting_structure": "a calculated one from the Materials Project"}, "values": {"filled_shells": {"Bi 6s": {"electrons_per_atom": 1.0, "centre_eV": -9.04, "lower_mark_eV": -10.2, "upper_mark_eV": -6.4}, "Bi 6p": {"electrons_per_atom": 1.1, "centre_eV": -4.19, "lower_mark_eV": -5.6, "upper_mark_eV": -2.0}, "Ni 3d": {"electrons_per_atom": 8.1, "centre_eV": -2.19, "lower_mark_eV": -4.7, "upper_mark_eV": -0.4}, "O 2p": {"electrons_per_atom": 5.0, "centre_eV": -2.38, "lower_mark_eV": -5.6, "upper_mark_eV": -0.5}}, "shares_within_0.3_eV_of_the_valence_band_top_percent": {"O 2p": 69, "Ni 3d": 27, "Bi 6p": 1, "the rest": 3}, "shares_within_0.3_eV_of_the_conduction_band_bottom_percent": {"O 2p": 56, "Bi 6s": 20, "Ni 3d": 8, "Bi 6p": 1, "the rest": 16}, "shares_of_the_highest_filled_state_percent": {"O 2p": 72, "Ni 3d": 25, "the rest": 3}, "shares_of_the_lowest_empty_state_percent": {"O 2p": 60, "Ni 3d": 20, "Bi 6s": 9, "the rest": 11}}, "ground_state": {"method": "r²SCAN+U", "program": "our DFT code", "energy_above_hull_meV_per_atom": 10, "magnetic_order": "antiferromagnetic"}, "notes_on_the_results": {"notes": ["The remaining notes are on the crystal's structure and ground state.", "The electrons with a U may settle in several states, and this is the lowest that a search found in this cell."]}, "run_times": {"this_property": ["Our DFT code, r²SCAN+U single point with density of states (36 atoms, 54 k-points, 432-point k-mesh for the density of states, spin-polarised): 2.9 min on 16 vCPUs (AMD EPYC)."]}}